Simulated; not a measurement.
{"subject": "A step of wet etching: the Si–C bond of Si(OH)₃–C₆H₅, attacked in water by OH⁻, with 3 further water molecules", "context": "The cluster is a free molecule that stands for one site of a low-k film, as made or after a plasma, with no lattice to hold it. The etchant is met in TMAH, KOH and ammonia baths. Clusters and etchants are crossed systematically, so this needn't be a workable etch, and one step's rate isn't a film's etch rate.", "cluster_smiles": "O[Si:1](O)(O)[c:2]1ccccc1", "etchant_smiles": "[OH-:3]", "numbered_atoms": "1 is the centre, 2 leaves it, and 3 or an atom like it attacks. Protons on N, O, S and halogens are free to move, so the names are of the starting forms.", "total_charge": -1, "method": {"search": "A learned potential (OrbMol-v2), with a correction for the solvent that we fitted to DFT, searched at random for the complexes, intermediates and saddles, with protons passing directly or by way of the other molecules. It kept only paths on which the named etchant breaks the named bond, though a water may bind the centre too, and which leave the cluster's other bonds whole. So an attack by another of the molecules, on another bond or on a capping group may be faster. Most of that search ran on a quicker network that we taught to copy the potential, which then refined the lowest. All structures are closed shells, so no path by way of radicals, or of the solid's own electrons and holes, was searched.", "structures_and_vibrations": "B3LYP-D4 in PySCF, in a C-PCM continuum of water with SMD's radii (but at least 2 Å for metals), then converged the lowest candidates, followed each saddle downhill to both its ends by relaxations in short steps, and gave the vibrations, by differences of its forces. Its basis is def2-SVP on H to F, and def2-TZVP on heavier atoms without the main groups' f functions, with diffuse functions on N, chalcogens and halogens. Every structure, vibration and energy here is from DFT or beyond. ", "energies": "Final energies are single points by PySCF, in the def2-TZVPD basis with density fitting, in SMD's continuum of water at 25 °C, with SMD18's radii for Br and I and at least 2 Å for each metal. Elements past Kr have def2's scalar-relativistic core potentials, and there is no other relativity, no spin–orbit coupling and no counterpoise correction. The second continuum is C-PCM, with 1.2 times the van der Waals radii (1.32 Å for H, and at least 2.4 Å for metals) and no surface tensions. The values in a vacuum are on the same structures. There most ions with two or more negative charges don't bind their last electrons, which only the basis holds in. CCSD(T) is a composite estimate of its basis limit in a vacuum, with ωB97M-V's solvation energy added: Hartree–Fock in quadruple zeta, MP2's correlation extrapolated from triple and quadruple zeta (both by PySCF), and Psi4's DLPNO-CCSD(T) less its local MP2 in triple zeta, with its normal cut-offs, but for a tight one on pairs and looser ones on triples. The bases are jun-cc-pV(n+d)Z for H, B to F and Al to Cl, cc-pwCVnZ for the d block, and aug-cc-pwCVnZ less its highest diffuse shell for the heavier p block, with core potentials from Cu on. The d block's outer cores and the heavier p block's d shells are correlated, and other cores are frozen. On 14 small reactions of ours, the local approximation was 0.014 eV (0.6% of their mean size) from canonical CCSD(T) on average, and at most 0.04 eV (3%), and bound every complex a little too weakly.", "charges_and_bond_orders": "Charges, Wiberg's bond orders (both in intrinsic atomic orbitals) and frontier levels are ωB97M-V's in SMD. Atoms are numbered by their lines in that point's own structure, and angles are in degrees.", "free_energies": "A free energy adds to each method's energy the zero-point and thermal terms of a rigid rotor and harmonic oscillator, with Grimme's free-rotor entropy for soft modes, at 1 mol/L. Each state is the lowest arrangement that was found for it, with no symmetry number or entropy of conformers, so values are for one bond. Changes of conformer and of hydrogen bonds, the moves of protons away from an intermediate's centre or within the reactants' and products' complexes, and a metal's uptake of water are all taken to be fast.", "barriers_and_rates": "The barrier is the largest rise in free energy along the path, from the separate reactants, their complex, or any intermediate that is reached before that rise's top. B3LYP-D4, with estimated thermal terms, judges which minima off the path are so reached. But where such a minimum seemed deep enough to raise the barrier, and its way in lay within about 30 kJ/mol of that top, ωB97M-V at 25 °C settles it for all methods. Every method's barrier is along the path that is lowest by ωB97M-V, which needn't be its own lowest. Rates are Eyring's, with no tunnelling or recrossing. The continuum is that of pure water at 25 °C at every temperature, which is a rough stand-in for a hot or concentrated bath, and its own entropy is counted in the energy. Bringing molecules together costs a gas's entropy here, so a barrier from the separate reactants probably grows too fast with temperature, by roughly 15 kJ/mol in 100 K, and these rates give no reliable activation energy."}, "known_errors": "These calculations missed their check against measurements, in every method. On 31 measured rates of molecules in water, ωB97M-V's barriers are 13 kJ/mol (17%) off on average, which is over a hundredfold in rate. It orders 49 of 53 clearly different pairs of molecules' rates rightly, but its differences are about as far off as the measured ones are large. Against 19 etch rates of Si, Ge and their compounds, each taken as one site's barrier, it's 27 kJ/mol (30%) off, and orders only 16 of 21 clear pairs rightly, so it doesn't predict selectivities. Its 22 activation energies are 30 kJ/mol (51%) too low on average. No molecule tested an oxidation, fluoride's attack on Si, or any bond of Si or Ge but Si–O, and nothing tested HfO₂, ZrO₂, a low-k film or any III–V compound but AlN. Water's own path also runs in such a bath, so a barrier above water's doesn't mean that this etchant slows the step. In our own tests, three new searches in place of the one, with an earlier and less thorough way of following them up, moved 102 barriers by 4 kJ/mol (6%) on average, 13 of them by over 10, and by at most 26. Converging and vibrating the structures again in a triple-zeta basis on every atom moved 21 smaller cases' barriers by 1.2 kJ/mol (1.4%) on average, and by at most 4. The forces leave out the grid's response. Adding it, on a finer grid, moved 34 structures' free energies by 0.3 kJ/mol on average (0.4% of a typical barrier), and by at most 3.", "separate_reactants": {"about": "The zero of every level is the cluster alone at 1 mol/L, and the etchant together with its waters at 1 mol/L, each in the continuum.", "cluster": {"centre": "Si2", "centre's_charge": 1.85, "centre's_neighbours": [{"atoms": "Si2–C5", "group": "C(C)(C), which leaves", "length_ang": 1.85, "bond_order": 0.75, "charge": -0.47}, {"atoms": "Si2–O1", "group": "OH", "length_ang": 1.647, "bond_order": 0.75, "charge": -0.91, "hydrogen_bonds_accepted": 0, "angle_from_the_leaving_atom": 113}, {"atoms": "Si2–O3", "group": "OH", "length_ang": 1.644, "bond_order": 0.76, "charge": -0.91, "hydrogen_bonds_accepted": 0, "angle_from_the_leaving_atom": 106}, {"atoms": "Si2–O4", "group": "OH", "length_ang": 1.646, "bond_order": 0.75, "charge": -0.91, "hydrogen_bonds_accepted": 0, "angle_from_the_leaving_atom": 113}], "highest_filled_eV": -9.452, "lowest_empty_eV": 0.695, "imaginary_modes_counted_as_real_per_cm": ["17i"]}, "etchant_with_its_waters": {"molecules": "OH⁻ + 3 H₂O", "highest_filled_eV": -9.85}}, "mechanism": "associative: the centre takes a new group, and the bond breaks afterwards", "lowest_path_found": [{"point": "the reactants' complex", "molecules": "SiC₆H₇O₃⁻ + 4 H₂O", "free_energy_at_25_C_kJ_per_mol": {"ωB97M-V": -13.5, "PBE0-D3(BJ)": -14.1, "r²SCAN-D4": -16.8, "LC-ωPBE-D3(BJ)": -10.2, "ωB97M-V in C-PCM": -15.2}, "energy_without_thermal_terms_by_ωB97M-V_kJ_per_mol": -79.7, "centre": "Si2", "centre's_charge": 1.78, "centre's_neighbours": [{"atoms": "Si2–C5", "group": "C(C)(C), which leaves", "length_ang": 1.869, "bond_order": 0.72, "charge": -0.44}, {"atoms": "Si2–O1", "group": "O", "length_ang": 1.598, "bond_order": 0.91, "charge": -1.04, "hydrogen_bonds_accepted": 3, "angle_from_the_leaving_atom": 113}, {"atoms": "Si2–O3", "group": "OH", "length_ang": 1.655, "bond_order": 0.75, "charge": -0.94, "hydrogen_bonds_accepted": 0, "angle_from_the_leaving_atom": 105}, {"atoms": "Si2–O4", "group": "OH", "length_ang": 1.677, "bond_order": 0.69, "charge": -0.93, "hydrogen_bonds_accepted": 0, "angle_from_the_leaving_atom": 109}]}, {"point": "saddle 1", "what": "Between the two ends of its descents, Si2–O14 forms.", "unstable_mode_per_cm": "189i", "that_mode_mostly_changes": ["Si2–O14"], "free_energy_at_25_C_kJ_per_mol": {"ωB97M-V": 35.8, "PBE0-D3(BJ)": 41.8, "r²SCAN-D4": 34.3, "LC-ωPBE-D3(BJ)": 42.7, "ωB97M-V in C-PCM": 36.4}, "energy_without_thermal_terms_by_ωB97M-V_kJ_per_mol": -38.2, "centre": "Si2", "centre's_charge": 1.8, "centre's_neighbours": [{"atoms": "Si2–C5", "group": "C(C)(C), which leaves", "length_ang": 1.864, "bond_order": 0.71, "charge": -0.43}, {"atoms": "Si2–O1", "group": "OH", "length_ang": 1.665, "bond_order": 0.73, "charge": -0.92, "hydrogen_bonds_accepted": 0, "angle_from_the_leaving_atom": 115}, {"atoms": "Si2–O3", "group": "OH", "length_ang": 1.694, "bond_order": 0.66, "charge": -0.94, "hydrogen_bonds_accepted": 0, "angle_from_the_leaving_atom": 104}, {"atoms": "Si2–O4", "group": "OH", "length_ang": 1.661, "bond_order": 0.73, "charge": -0.91, "hydrogen_bonds_accepted": 0, "angle_from_the_leaving_atom": 117}, {"atoms": "Si2–O14", "group": "OH", "length_ang": 2.353, "bond_order": 0.22, "charge": -0.9, "hydrogen_bonds_accepted": 2, "angle_from_the_leaving_atom": 82}], "other_imaginary_modes_counted_as_real_per_cm": ["7i"]}, {"point": "intermediate 1", "what": "an adduct", "molecules": "SiC₆H₉O₄⁻ + 3 H₂O", "free_energy_at_25_C_kJ_per_mol": {"ωB97M-V": 17.3, "PBE0-D3(BJ)": 25.2, "r²SCAN-D4": 20.4, "LC-ωPBE-D3(BJ)": 21.9, "ωB97M-V in C-PCM": 18.4}, "energy_without_thermal_terms_by_ωB97M-V_kJ_per_mol": -62.2, "centre": "Si2", "centre's_charge": 1.77, "centre's_neighbours": [{"atoms": "Si2–C5", "group": "C(C)(C), which leaves", "length_ang": 1.887, "bond_order": 0.68, "charge": -0.41}, {"atoms": "Si2–O1", "group": "OH", "length_ang": 1.799, "bond_order": 0.52, "charge": -0.91, "hydrogen_bonds_accepted": 1, "angle_from_the_leaving_atom": 94}, {"atoms": "Si2–O3", "group": "OH", "length_ang": 1.698, "bond_order": 0.69, "charge": -0.93, "hydrogen_bonds_accepted": 0, "angle_from_the_leaving_atom": 117}, {"atoms": "Si2–O4", "group": "OH", "length_ang": 1.704, "bond_order": 0.67, "charge": -0.88, "hydrogen_bonds_accepted": 1, "angle_from_the_leaving_atom": 120}, {"atoms": "Si2–O14", "group": "OH", "length_ang": 1.805, "bond_order": 0.53, "charge": -0.91, "hydrogen_bonds_accepted": 1, "angle_from_the_leaving_atom": 90}]}, {"point": "saddle 2", "what": "Between the two ends of its descents, Si2–C5 breaks and H16 moves from O3 to C5.", "unstable_mode_per_cm": "272i", "that_mode_mostly_changes": ["C5–H16"], "free_energy_at_25_C_kJ_per_mol": {"ωB97M-V": 102.1, "PBE0-D3(BJ)": 107.2, "r²SCAN-D4": 101.8, "LC-ωPBE-D3(BJ)": 119.3, "ωB97M-V in C-PCM": 94.6}, "energy_without_thermal_terms_by_ωB97M-V_kJ_per_mol": 24.7, "centre": "Si2", "centre's_charge": 1.88, "centre's_neighbours": [{"atoms": "Si2–C5", "group": "C(C)(C), which leaves", "length_ang": 2.718, "bond_order": 0.2, "charge": -0.47}, {"atoms": "Si2–O1", "group": "OH", "length_ang": 1.669, "bond_order": 0.68, "charge": -0.88, "hydrogen_bonds_accepted": 1, "angle_from_the_leaving_atom": 81}, {"atoms": "Si2–O3", "group": "OH", "length_ang": 1.667, "bond_order": 0.69, "charge": -0.92, "hydrogen_bonds_accepted": 1, "angle_from_the_leaving_atom": 73}, {"atoms": "Si2–O4", "group": "OH", "length_ang": 1.653, "bond_order": 0.73, "charge": -0.91, "hydrogen_bonds_accepted": 0, "angle_from_the_leaving_atom": 83}, {"atoms": "Si2–O12", "group": "OH", "length_ang": 1.655, "bond_order": 0.72, "charge": -0.95, "hydrogen_bonds_accepted": 0, "angle_from_the_leaving_atom": 177}], "other_changing_bonds": [{"atoms": "C5–H16", "length_ang": 1.899, "bond_order": 0.13}]}, {"point": "the products' complex", "molecules": "C₆H₆ + SiH₃O₄⁻ + 3 H₂O", "free_energy_at_25_C_kJ_per_mol": {"ωB97M-V": -113.0, "PBE0-D3(BJ)": -103.0, "r²SCAN-D4": -114.1, "LC-ωPBE-D3(BJ)": -106.4, "ωB97M-V in C-PCM": -105.1}, "energy_without_thermal_terms_by_ωB97M-V_kJ_per_mol": -172.5, "centre": "Si2", "centre's_charge": 1.89, "centre's_neighbours": [{"atoms": "Si2–C5", "group": "CH(C)(C), which leaves", "length_ang": 4.772, "bond_order": 0, "charge": -0.2}, {"atoms": "Si2–O1", "group": "OH", "length_ang": 1.658, "bond_order": 0.7, "charge": -0.93, "hydrogen_bonds_accepted": 0}, {"atoms": "Si2–O3", "group": "OH", "length_ang": 1.66, "bond_order": 0.7, "charge": -0.93, "hydrogen_bonds_accepted": 0}, {"atoms": "Si2–O4", "group": "OH", "length_ang": 1.656, "bond_order": 0.71, "charge": -0.92, "hydrogen_bonds_accepted": 0}, {"atoms": "Si2–O14", "group": "O", "length_ang": 1.587, "bond_order": 0.93, "charge": -1.05, "hydrogen_bonds_accepted": 3}]}], "barrier": {"at_25_C_kJ_per_mol": {"ωB97M-V": 115.6, "PBE0-D3(BJ)": 121.3, "r²SCAN-D4": 118.6, "LC-ωPBE-D3(BJ)": 129.6, "ωB97M-V in C-PCM": 109.8}, "range_over_the_methods_kJ_per_mol": 19.8, "that_range_as_percent_of_ωB97M-V's_barrier": 17, "by_ωB97M-V_it_runs": "from the reactants' complex to saddle 2", "its_parts_by_ωB97M-V_kJ_per_mol": {"energy_in_a_vacuum": 67.4, "the_continuum": 37.0, "zero_point_energy": 3.1, "thermal_enthalpy": -6.0, "minus_T_times_entropy": 14.0}, "the_same_rise_by_the_structures'_B3LYP-D4_kJ_per_mol": 150.6}, "rates": [{"celsius": 25, "barrier_by_ωB97M-V_kJ_per_mol": 115.6, "log10_of_the_rate_per_second_with_1_mol_per_L_of_etchant": {"ωB97M-V": -7.5, "PBE0-D3(BJ)": -8.5, "r²SCAN-D4": -8.0, "LC-ωPBE-D3(BJ)": -9.9, "ωB97M-V in C-PCM": -6.4}, "log10_of_the_dilute_rate_constant_from_the_separate_reactants_by_ωB97M-V_L_per_mol_s": -5.1}, {"celsius": 80, "barrier_by_ωB97M-V_kJ_per_mol": 117.5, "log10_of_the_rate_per_second_with_1_mol_per_L_of_etchant": {"ωB97M-V": -4.5, "PBE0-D3(BJ)": -5.4, "r²SCAN-D4": -5.0, "LC-ωPBE-D3(BJ)": -6.6, "ωB97M-V in C-PCM": -3.7}}], "net_reaction": {"about": "That bond's reaction with the neutral reagent, between separate molecules in the continuum with no explicit water, each at 1 mol/L but for water, which is pure. Against eight measured equilibria, ωB97M-V's net reactions are 28 kJ/mol (109%) too favourable for the four in which HF replaces a borate's OH, and 6 (47%) off on average for the rest.", "smiles": "O + O[Si](O)(O)c1ccccc1 >> O[Si](O)(O)O + c1ccccc1", "free_energy_at_25_C_kJ_per_mol": {"ωB97M-V": -110.6, "PBE0-D3(BJ)": -103.7, "r²SCAN-D4": -112.6, "LC-ωPBE-D3(BJ)": -105.0, "CCSD(T)": -109.7, "ωB97M-V in C-PCM": -113.7}, "energy_without_thermal_terms_by_ωB97M-V_kJ_per_mol": -97.5}, "starts_in_the_search": 5594, "doubts": ["Some of these results are doubtful; see the notes after them."], "series": ["Si(OH)₃ bound to an organic group, in which what changes is the group that leaves", "Si(OH)₃–C₆H₅ with each etchant"], "structures_ang": {"the separate cluster": ["O -1.765 0.287 -2.382", "Si -1.561 -0.542 -0.974", "O -2.835 -0.345 0.047", "O -1.460 -2.078 -1.557", "C -0.055 -0.024 -0.033", "C -0.125 0.541 1.256", "C 1.036 0.928 1.933", "C 2.288 0.757 1.332", "C 2.377 0.198 0.052", "C 1.216 -0.189 -0.623", "H -1.804 1.254 -2.338", "H -3.729 -0.534 -0.276", "H -1.303 -2.795 -0.925", "H -1.095 0.679 1.738", "H 0.964 1.365 2.932", "H 3.195 1.060 1.861", "H 3.353 0.062 -0.420", "H 1.304 -0.625 -1.622"], "the reactants' complex": ["O -0.231 1.442 0.295", "Si -0.844 0.054 -0.207", "O -1.310 0.047 -1.796", "O -2.192 -0.239 0.747", "C 0.346 -1.377 -0.032", "C 0.593 -2.298 -1.068", "C 1.502 -3.350 -0.903", "C 2.186 -3.501 0.307", "C 1.957 -2.597 1.351", "C 1.047 -1.549 1.180", "O 2.423 1.637 0.261", "O -0.321 1.985 2.898", "O -2.678 2.324 -2.518", "O -1.295 3.657 -0.595", "H 1.425 1.557 0.264", "H -1.825 0.830 -2.110", "H -2.678 -1.056 0.562", "H 0.070 -2.193 -2.022", "H 1.677 -4.053 -1.722", "H 2.898 -4.320 0.437", "H 2.489 -2.709 2.299", "H 0.882 -0.852 2.007", "H 2.730 0.774 0.574", "H -0.309 1.760 1.922", "H -1.163 1.633 3.219", "H -2.417 2.663 -3.387", "H -2.223 2.913 -1.861", "H -1.859 4.003 0.113", "H -0.878 2.816 -0.215"], "saddle 1": ["O 1.211 -1.158 2.600", "Si -0.288 -0.630 2.107", "O -0.737 0.189 3.520", "O -1.603 -1.645 2.129", "C -0.269 0.704 0.805", "C 0.907 1.426 0.525", "C 0.922 2.441 -0.439", "C -0.246 2.755 -1.142", "C -1.427 2.058 -0.868", "C -1.436 1.046 0.098", "O 0.546 -0.445 -3.134", "O -1.449 -1.806 -1.695", "O 2.321 -1.162 -1.078", "O 0.253 -1.993 0.267", "H 1.659 -1.643 1.890", "H -0.138 0.900 3.787", "H -1.589 -2.234 1.359", "H 1.830 1.193 1.064", "H 1.848 2.986 -0.642", "H -0.236 3.545 -1.899", "H -2.345 2.302 -1.410", "H -2.370 0.512 0.297", "H 1.257 -0.621 -2.476", "H -2.115 -1.167 -1.403", "H -0.234 -0.886 -2.727", "H 1.534 -1.492 -0.520", "H 2.625 -0.361 -0.627", "H 0.378 -2.921 0.517", "H -0.811 -1.893 -0.905"], "intermediate 1": ["O 2.186 0.239 -1.429", "Si 0.960 1.232 -0.564", "O 2.207 2.259 -0.040", "O 0.164 1.423 -2.059", "C 0.450 -0.169 0.591", "C -0.381 -1.217 0.146", "C -0.784 -2.244 1.006", "C -0.354 -2.254 2.338", "C 0.477 -1.227 2.800", "C 0.868 -0.198 1.934", "O -2.587 0.981 -2.088", "O 1.460 -1.939 -2.829", "O -2.657 1.198 0.766", "O -0.290 2.301 0.180", "H 2.922 -0.018 -0.857", "H 1.872 2.964 0.531", "H 0.620 0.978 -2.788", "H -0.733 -1.229 -0.889", "H -1.435 -3.041 0.636", "H -0.665 -3.056 3.012", "H 0.819 -1.226 3.838", "H 1.511 0.599 2.320", "H -1.616 1.136 -2.134", "H 1.713 -1.143 -2.286", "H -2.768 1.012 -1.125", "H -2.457 0.298 1.065", "H 0.744 -2.355 -2.327", "H -0.487 3.090 -0.346", "H -1.759 1.606 0.599"], "saddle 2": ["O 1.172 -0.903 -0.726", "Si 1.241 0.751 -0.515", "O 0.618 1.320 0.922", "O 0.996 1.654 -1.878", "C -1.455 0.438 -0.663", "C -2.067 -0.806 -0.376", "C -3.351 -1.157 -0.822", "C -4.095 -0.250 -1.586", "C -3.539 0.999 -1.889", "C -2.253 1.321 -1.429", "O 1.756 0.635 3.303", "O 2.871 0.995 -0.351", "O 3.924 -0.331 1.846", "O 2.803 -2.609 0.697", "H 0.261 -1.224 -0.821", "H -0.352 1.131 0.719", "H 0.071 1.648 -2.169", "H -1.530 -1.550 0.232", "H -3.775 -2.136 -0.572", "H -5.096 -0.513 -1.939", "H -4.112 1.721 -2.481", "H -1.869 2.320 -1.687", "H 1.940 1.448 3.797", "H 3.304 0.558 0.421", "H 3.227 -0.013 2.467", "H 3.597 -1.208 1.542", "H 1.295 0.933 2.478", "H 2.244 -3.117 1.304", "H 2.174 -2.054 0.176"], "the products' complex": ["O 0.019 -2.637 0.439", "Si 1.154 -1.459 0.713", "O 2.497 -2.283 1.235", "O 0.631 -0.652 2.061", "C -1.686 2.331 0.123", "C -1.867 1.281 -0.787", "C -2.293 0.028 -0.335", "C -2.541 -0.177 1.027", "C -2.352 0.869 1.939", "C -1.922 2.123 1.487", "O 0.151 -1.030 -2.823", "O 3.829 -0.608 -1.708", "O 1.702 2.082 -0.180", "O 1.429 -0.534 -0.548", "H -0.018 -2.997 -0.459", "H 3.329 -1.789 1.249", "H -0.183 -0.130 1.964", "H -1.673 1.441 -1.851", "H -2.431 -0.791 -1.045", "H -2.874 -1.156 1.381", "H -2.544 0.708 3.003", "H -1.775 2.940 2.198", "H 0.630 -0.843 -1.964", "H -1.362 3.313 -0.233", "H 3.980 -1.530 -1.963", "H 0.819 2.391 0.070", "H 2.931 -0.611 -1.269", "H 1.586 1.097 -0.311", "H 0.834 -1.380 -3.412"]}, "notes_on_the_results": {"doubts": ["The structures' own method gives a barrier 35 kJ/mol higher, so ωB97M-V's own saddle may lie elsewhere."]}, "run_times": ["search by a learned potential (OrbMol-v2) plus a model of solvation (29 atoms): 916 s on 32 vCPUs (AMD EPYC).", "convergence of saddles, with the descents to their ends, by B3LYP-D4 in C-PCM water, in PySCF, 2 runs (29 atoms): 704 to 893 s each on 8 vCPUs (AMD EPYC).", "relaxation of the lowest candidates by B3LYP-D4 in C-PCM water, in PySCF, 3 runs (29 atoms): 517 to 657 s each on 8 vCPUs (AMD EPYC, Intel Xeon).", "vibrations by B3LYP-D4 in C-PCM water, in PySCF, 5 runs (29 atoms): 489 to 605 s each on 32 vCPUs (AMD EPYC).", "search by a learned potential (OrbMol-v2) plus a model of solvation, 3 runs (11 to 18 atoms): 26 to 298 s each on 16 vCPUs (AMD EPYC).", "relaxation of the lowest candidates by B3LYP-D4 in C-PCM water, in PySCF, 5 runs (3 to 18 atoms): 17 to 396 s each on 4 vCPUs (AMD EPYC).", "vibrations by B3LYP-D4 in C-PCM water, in PySCF (18 atoms): 297 s on 16 vCPUs (AMD EPYC).", "vibrations by B3LYP-D4 in C-PCM water, in PySCF, 4 runs (3 to 12 atoms): 7 to 130 s each on 4 vCPUs (AMD EPYC).", "search by a learned potential (OrbMol-v2) plus a model of solvation, 2 runs (3 to 9 atoms): 10 to 208 s each on 4 vCPUs (AMD EPYC).", "def2-TZVPD single points in PySCF, in four functionals in SMD water, and in ωB97M-V also in C-PCM and a vacuum, 5 runs (29 atoms): 753 to 1,062 s each on 8 vCPUs (AMD EPYC, Intel Xeon).", "def2-TZVPD single points in PySCF, in four functionals in SMD water, and in ωB97M-V also in C-PCM and a vacuum, 5 runs (3 to 18 atoms): 18 to 479 s each on 4 vCPUs (AMD EPYC, Intel Xeon)."]}